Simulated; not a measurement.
{"subject": "A step of wet etching: the Si–Ge bond of Si(GeH₃)₂F–GeH₃, attacked in water by HF₂⁻, with 3 further water molecules", "context": "The cluster is a free molecule that stands for one site of SiGe, with no lattice to hold it. The etchant is met in buffered and dilute HF. Clusters and etchants are crossed systematically, so this needn't be a workable etch, and one step's rate isn't a film's etch rate.", "cluster_smiles": "F[Si:1]([GeH3])([GeH3])[GeH3:2]", "etchant_smiles": "[F-:3].F", "numbered_atoms": "1 is the centre, 2 leaves it, and 3 or an atom like it attacks. Protons on N, O, S and halogens are free to move, so the names are of the starting forms.", "total_charge": -1, "method": {"search": "A learned potential (OrbMol-v2), with a correction for the solvent that we fitted to DFT, searched at random for the complexes, intermediates and saddles, with protons passing directly or by way of the other molecules. It kept only paths on which the named etchant breaks the named bond, though a water may bind the centre too, and which leave the cluster's other bonds whole. So an attack by another of the molecules, on another bond or on a capping group may be faster. Most of that search ran on a quicker network that we taught to copy the potential, which then refined the lowest. All structures are closed shells, so no path by way of radicals, or of the solid's own electrons and holes, was searched.", "structures_and_vibrations": "B3LYP-D4 in PySCF, in a C-PCM continuum of water with SMD's radii (but at least 2 Å for metals), then converged the lowest candidates, followed each saddle downhill to both its ends by relaxations in short steps, and gave the vibrations, by differences of its forces. Its basis is def2-SVP on H to F, and def2-TZVP on heavier atoms without the main groups' f functions, with diffuse functions on N, chalcogens and halogens. Every structure, vibration and energy here is from DFT or beyond. ", "energies": "Final energies are single points by PySCF, in the def2-TZVPD basis with density fitting, in SMD's continuum of water at 25 °C, with SMD18's radii for Br and I and at least 2 Å for each metal. Elements past Kr have def2's scalar-relativistic core potentials, and there is no other relativity, no spin–orbit coupling and no counterpoise correction. The second continuum is C-PCM, with 1.2 times the van der Waals radii (1.32 Å for H, and at least 2.4 Å for metals) and no surface tensions. The values in a vacuum are on the same structures. There most ions with two or more negative charges don't bind their last electrons, which only the basis holds in. CCSD(T) is a composite estimate of its basis limit in a vacuum, with ωB97M-V's solvation energy added: Hartree–Fock in quadruple zeta, MP2's correlation extrapolated from triple and quadruple zeta (both by PySCF), and Psi4's DLPNO-CCSD(T) less its local MP2 in triple zeta, with its normal cut-offs, but for a tight one on pairs and looser ones on triples. The bases are jun-cc-pV(n+d)Z for H, B to F and Al to Cl, cc-pwCVnZ for the d block, and aug-cc-pwCVnZ less its highest diffuse shell for the heavier p block, with core potentials from Cu on. The d block's outer cores and the heavier p block's d shells are correlated, and other cores are frozen. On 14 small reactions of ours, the local approximation was 0.014 eV (0.6% of their mean size) from canonical CCSD(T) on average, and at most 0.04 eV (3%), and bound every complex a little too weakly.", "charges_and_bond_orders": "Charges, Wiberg's bond orders (both in intrinsic atomic orbitals) and frontier levels are ωB97M-V's in SMD. Atoms are numbered by their lines in that point's own structure, and angles are in degrees.", "free_energies": "A free energy adds to each method's energy the zero-point and thermal terms of a rigid rotor and harmonic oscillator, with Grimme's free-rotor entropy for soft modes, at 1 mol/L. Each state is the lowest arrangement that was found for it, with no symmetry number or entropy of conformers, so values are for one bond. Changes of conformer and of hydrogen bonds, the moves of protons away from an intermediate's centre or within the reactants' and products' complexes, and a metal's uptake of water are all taken to be fast.", "barriers_and_rates": "The barrier is the largest rise in free energy along the path, from the separate reactants, their complex, or any intermediate that is reached before that rise's top. B3LYP-D4, with estimated thermal terms, judges which minima off the path are so reached. But where such a minimum seemed deep enough to raise the barrier, and its way in lay within about 30 kJ/mol of that top, ωB97M-V at 25 °C settles it for all methods. Every method's barrier is along the path that is lowest by ωB97M-V, which needn't be its own lowest. Rates are Eyring's, with no tunnelling or recrossing. The continuum is that of pure water at 25 °C at every temperature, which is a rough stand-in for a hot or concentrated bath, and its own entropy is counted in the energy. Bringing molecules together costs a gas's entropy here, so a barrier from the separate reactants probably grows too fast with temperature, by roughly 15 kJ/mol in 100 K, and these rates give no reliable activation energy."}, "known_errors": "These calculations missed their check against measurements, in every method. On 31 measured rates of molecules in water, ωB97M-V's barriers are 13 kJ/mol (17%) off on average, which is over a hundredfold in rate. It orders 49 of 53 clearly different pairs of molecules' rates rightly, but its differences are about as far off as the measured ones are large. Against 19 etch rates of Si, Ge and their compounds, each taken as one site's barrier, it's 27 kJ/mol (30%) off, and orders only 16 of 21 clear pairs rightly, so it doesn't predict selectivities. Its 22 activation energies are 30 kJ/mol (51%) too low on average. No molecule tested an oxidation, fluoride's attack on Si, or any bond of Si or Ge but Si–O, and nothing tested HfO₂, ZrO₂, a low-k film or any III–V compound but AlN. For bonds of Ge, ωB97M-V rightly makes SiGe slower than Si in TMAH, but with a barrier 40 kJ/mol (46%) too high. That of Ge in H₂O₂ is 57 (83%) too high, which wrongly makes it slower than Si there, though it really etches far faster. In our own tests, three new searches in place of the one, with an earlier and less thorough way of following them up, moved 102 barriers by 4 kJ/mol (6%) on average, 13 of them by over 10, and by at most 26. Converging and vibrating the structures again in a triple-zeta basis on every atom moved 21 smaller cases' barriers by 1.2 kJ/mol (1.4%) on average, and by at most 4. The forces leave out the grid's response. Adding it, on a finer grid, moved 34 structures' free energies by 0.3 kJ/mol on average (0.4% of a typical barrier), and by at most 3.", "separate_reactants": {"about": "The zero of every level is the cluster alone at 1 mol/L, and the etchant together with its waters at 1 mol/L, each in the continuum. The etchant's waters are arranged as in a further search, for forms with fewer hydrogen bonds, whose softer vibrations lower the free energy. ", "cluster": {"centre": "Si2", "centre's_charge": 0.66, "centre's_neighbours": [{"atoms": "Si2–Ge5", "group": "GeH₃, which leaves", "length_ang": 2.396, "bond_order": 0.96, "charge": 0.22}, {"atoms": "Si2–F1", "group": "F", "length_ang": 1.655, "bond_order": 0.59, "charge": -0.59, "hydrogen_bonds_accepted": 0, "angle_from_the_leaving_atom": 107}, {"atoms": "Si2–Ge3", "group": "GeH₃", "length_ang": 2.396, "bond_order": 0.96, "charge": 0.22, "angle_from_the_leaving_atom": 111}, {"atoms": "Si2–Ge4", "group": "GeH₃", "length_ang": 2.395, "bond_order": 0.96, "charge": 0.22, "angle_from_the_leaving_atom": 112}], "highest_filled_eV": -9.369, "lowest_empty_eV": 0.853}, "etchant_with_its_waters": {"molecules": "HF₂⁻ + 3 H₂O", "highest_filled_eV": -11.33, "imaginary_modes_counted_as_real_per_cm": ["52i"]}}, "mechanism": "associative: the centre takes a new group, and the bond breaks afterwards", "lowest_path_found": [{"point": "the reactants' complex", "molecules": "Ge₃SiH₉F + HF₂⁻ + 3 H₂O", "free_energy_at_25_C_kJ_per_mol": {"ωB97M-V": 29.3, "PBE0-D3(BJ)": 35.5, "r²SCAN-D4": 29.1, "LC-ωPBE-D3(BJ)": 36.2, "ωB97M-V in C-PCM": 27.7}, "energy_without_thermal_terms_by_ωB97M-V_kJ_per_mol": -42.7, "centre": "Si2", "centre's_charge": 0.67, "centre's_neighbours": [{"atoms": "Si2–Ge5", "group": "GeH₃, which leaves", "length_ang": 2.394, "bond_order": 0.96, "charge": 0.23}, {"atoms": "Si2–F1", "group": "F", "length_ang": 1.678, "bond_order": 0.54, "charge": -0.62, "hydrogen_bonds_accepted": 0, "angle_from_the_leaving_atom": 103}, {"atoms": "Si2–Ge3", "group": "GeH₃", "length_ang": 2.392, "bond_order": 0.96, "charge": 0.23, "angle_from_the_leaving_atom": 115}, {"atoms": "Si2–Ge4", "group": "GeH₃", "length_ang": 2.393, "bond_order": 0.96, "charge": 0.23, "angle_from_the_leaving_atom": 115}]}, {"point": "held point 1", "what": "No lower saddle was found for this part, in which Si2–F6 forms. In its place this is the structure relaxed with Si2–F6 held apart, from which DFT falls to the bonded side when it's let go.", "force_left_on_that_bond_eV_per_ang": 0.08, "free_energy_at_25_C_kJ_per_mol": {"ωB97M-V": 50.1, "PBE0-D3(BJ)": 48.9, "r²SCAN-D4": 44.5, "LC-ωPBE-D3(BJ)": 51.0, "ωB97M-V in C-PCM": 60.6}, "energy_without_thermal_terms_by_ωB97M-V_kJ_per_mol": -19.1, "centre": "Si2", "centre's_charge": 0.66, "centre's_neighbours": [{"atoms": "Si2–Ge5", "group": "GeH₃, which leaves", "length_ang": 2.401, "bond_order": 0.96, "charge": 0.21}, {"atoms": "Si2–F1", "group": "F", "length_ang": 1.659, "bond_order": 0.58, "charge": -0.6, "hydrogen_bonds_accepted": 0, "angle_from_the_leaving_atom": 106}, {"atoms": "Si2–Ge3", "group": "GeH₃", "length_ang": 2.399, "bond_order": 0.96, "charge": 0.22, "angle_from_the_leaving_atom": 112}, {"atoms": "Si2–Ge4", "group": "GeH₃", "length_ang": 2.402, "bond_order": 0.96, "charge": 0.22, "angle_from_the_leaving_atom": 113}, {"atoms": "Si2–F6", "group": "F", "length_ang": 3.677, "bond_order": 0, "charge": -0.68, "hydrogen_bonds_accepted": 3, "angle_from_the_leaving_atom": 83}]}, {"point": "intermediate 1", "what": "an adduct", "molecules": "Ge₃SiH₉F₂⁻ + HF + 3 H₂O", "free_energy_at_25_C_kJ_per_mol": {"ωB97M-V": 28.1, "PBE0-D3(BJ)": 34.3, "r²SCAN-D4": 28.1, "LC-ωPBE-D3(BJ)": 35.2, "ωB97M-V in C-PCM": 18.8}, "energy_without_thermal_terms_by_ωB97M-V_kJ_per_mol": -46.8, "centre": "Si2", "centre's_charge": 0.74, "centre's_neighbours": [{"atoms": "Si2–Ge5", "group": "GeH₃, which leaves", "length_ang": 2.397, "bond_order": 0.95, "charge": 0.2}, {"atoms": "Si2–F1", "group": "F", "length_ang": 1.745, "bond_order": 0.45, "charge": -0.67, "hydrogen_bonds_accepted": 0, "angle_from_the_leaving_atom": 95}, {"atoms": "Si2–Ge3", "group": "GeH₃", "length_ang": 2.393, "bond_order": 0.95, "charge": 0.2, "angle_from_the_leaving_atom": 120}, {"atoms": "Si2–Ge4", "group": "GeH₃", "length_ang": 2.395, "bond_order": 0.95, "charge": 0.2, "angle_from_the_leaving_atom": 118}, {"atoms": "Si2–F6", "group": "F", "length_ang": 1.971, "bond_order": 0.29, "charge": -0.63, "hydrogen_bonds_accepted": 2, "angle_from_the_leaving_atom": 86}]}, {"point": "held point 2", "what": "No lower saddle was found for this part, in which Si2–Ge5 breaks. In its place this is the structure relaxed with Si2–Ge5 held apart, from which DFT falls to the bonded side when it's let go.", "force_left_on_that_bond_eV_per_ang": 0.09, "free_energy_at_25_C_kJ_per_mol": {"ωB97M-V": 64.8, "PBE0-D3(BJ)": 82.0, "r²SCAN-D4": 69.5, "LC-ωPBE-D3(BJ)": 96.9, "ωB97M-V in C-PCM": 58.0}, "energy_without_thermal_terms_by_ωB97M-V_kJ_per_mol": -6.0, "centre": "Si2", "centre's_charge": 1.19, "centre's_neighbours": [{"atoms": "Si2–Ge5", "group": "GeH₃, which leaves", "length_ang": 3.907, "bond_order": 0.05, "charge": -0.4}, {"atoms": "Si2–F1", "group": "F", "length_ang": 1.641, "bond_order": 0.6, "charge": -0.59, "hydrogen_bonds_accepted": 0, "angle_from_the_leaving_atom": 172}, {"atoms": "Si2–Ge3", "group": "GeH₃", "length_ang": 2.394, "bond_order": 0.94, "charge": 0.19, "angle_from_the_leaving_atom": 71}, {"atoms": "Si2–Ge4", "group": "GeH₃", "length_ang": 2.393, "bond_order": 0.94, "charge": 0.19, "angle_from_the_leaving_atom": 69}, {"atoms": "Si2–F7", "group": "F", "length_ang": 1.646, "bond_order": 0.59, "charge": -0.6, "hydrogen_bonds_accepted": 0, "angle_from_the_leaving_atom": 88}]}, {"point": "intermediate 2", "what": "an intermediate with the bond broken and a new group on the centre", "molecules": "Ge₂SiH₆F₂ + GeH₃⁻ + HF + 3 H₂O", "free_energy_at_25_C_kJ_per_mol": {"ωB97M-V": 58.9, "PBE0-D3(BJ)": 75.2, "r²SCAN-D4": 61.9, "LC-ωPBE-D3(BJ)": 88.4, "ωB97M-V in C-PCM": 50.4}, "energy_without_thermal_terms_by_ωB97M-V_kJ_per_mol": -10.0, "centre": "Si2", "centre's_charge": 1.19, "centre's_neighbours": [{"atoms": "Si2–Ge5", "group": "GeH₃, which leaves", "length_ang": 4.197, "bond_order": 0, "charge": -0.4}, {"atoms": "Si2–F1", "group": "F", "length_ang": 1.64, "bond_order": 0.6, "charge": -0.59, "hydrogen_bonds_accepted": 0, "angle_from_the_leaving_atom": 163}, {"atoms": "Si2–Ge3", "group": "GeH₃", "length_ang": 2.396, "bond_order": 0.94, "charge": 0.2, "angle_from_the_leaving_atom": 69}, {"atoms": "Si2–Ge4", "group": "GeH₃", "length_ang": 2.396, "bond_order": 0.94, "charge": 0.2, "angle_from_the_leaving_atom": 68}, {"atoms": "Si2–F7", "group": "F", "length_ang": 1.646, "bond_order": 0.59, "charge": -0.6, "hydrogen_bonds_accepted": 0, "angle_from_the_leaving_atom": 97}]}, {"point": "held point 3", "what": "No lower saddle was found for this part, in which Si2–F7 forms, H20 moves from F7 to O9 and H23 moves from O9 to Ge5. In its place this is the structure relaxed with Si2–F7 held apart, from which DFT falls to the bonded side when it's let go.", "force_left_on_that_bond_eV_per_ang": 0.07, "free_energy_at_25_C_kJ_per_mol": {"ωB97M-V": 59.9, "PBE0-D3(BJ)": 76.2, "r²SCAN-D4": 63.9, "LC-ωPBE-D3(BJ)": 86.7, "ωB97M-V in C-PCM": 61.4}, "energy_without_thermal_terms_by_ωB97M-V_kJ_per_mol": -1.4, "centre": "Si2", "centre's_charge": 1.19, "centre's_neighbours": [{"atoms": "Si2–Ge5", "group": "GeH₃, which leaves", "length_ang": 3.963, "bond_order": 0, "charge": -0.39}, {"atoms": "Si2–F1", "group": "F", "length_ang": 1.637, "bond_order": 0.61, "charge": -0.59, "hydrogen_bonds_accepted": 0, "angle_from_the_leaving_atom": 97}, {"atoms": "Si2–Ge3", "group": "GeH₃", "length_ang": 2.402, "bond_order": 0.94, "charge": 0.2, "angle_from_the_leaving_atom": 72}, {"atoms": "Si2–Ge4", "group": "GeH₃", "length_ang": 2.403, "bond_order": 0.94, "charge": 0.18, "angle_from_the_leaving_atom": 68}, {"atoms": "Si2–F6", "group": "F", "length_ang": 1.64, "bond_order": 0.6, "charge": -0.59, "hydrogen_bonds_accepted": 0, "angle_from_the_leaving_atom": 161}, {"atoms": "Si2–F7", "group": "FH", "length_ang": 3.278, "bond_order": 0, "charge": -0.58, "hydrogen_bonds_accepted": 1, "angle_from_the_leaving_atom": 81}]}, {"point": "the products' complex", "molecules": "Ge₂SiH₆F₃⁻ + GeH₄ + 3 H₂O", "free_energy_at_25_C_kJ_per_mol": {"ωB97M-V": -76.3, "PBE0-D3(BJ)": -47.1, "r²SCAN-D4": -66.8, "LC-ωPBE-D3(BJ)": -57.3, "ωB97M-V in C-PCM": -75.7}, "energy_without_thermal_terms_by_ωB97M-V_kJ_per_mol": -145.2, "centre": "Si2", "centre's_charge": 1.29, "centre's_neighbours": [{"atoms": "Si2–Ge5", "group": "GeH₄, which leaves", "length_ang": 4.859, "bond_order": 0, "charge": 0.38}, {"atoms": "Si2–F1", "group": "F", "length_ang": 1.668, "bond_order": 0.57, "charge": -0.58, "hydrogen_bonds_accepted": 1}, {"atoms": "Si2–Ge3", "group": "GeH₃", "length_ang": 2.399, "bond_order": 0.9, "charge": 0.14}, {"atoms": "Si2–Ge4", "group": "GeH₃", "length_ang": 2.401, "bond_order": 0.9, "charge": 0.13}, {"atoms": "Si2–F6", "group": "F", "length_ang": 1.736, "bond_order": 0.47, "charge": -0.66, "hydrogen_bonds_accepted": 0}, {"atoms": "Si2–F7", "group": "F", "length_ang": 1.778, "bond_order": 0.42, "charge": -0.63, "hydrogen_bonds_accepted": 1}]}], "barrier": {"at_25_C_kJ_per_mol": {"ωB97M-V": 64.8, "PBE0-D3(BJ)": 82.0, "r²SCAN-D4": 69.5, "LC-ωPBE-D3(BJ)": 96.9, "ωB97M-V in C-PCM": 61.4}, "range_over_the_methods_kJ_per_mol": 35.5, "that_range_as_percent_of_ωB97M-V's_barrier": 55, "by_ωB97M-V_it_runs": "from the separate reactants to held point 2", "its_parts_by_ωB97M-V_kJ_per_mol": {"energy_in_a_vacuum": -41.4, "the_continuum": 35.3, "zero_point_energy": 6.5, "thermal_enthalpy": -4.7, "minus_T_times_entropy": 69.1}, "the_same_rise_by_the_structures'_B3LYP-D4_kJ_per_mol": 92.1}, "rates": [{"celsius": 25, "barrier_by_ωB97M-V_kJ_per_mol": 64.8, "log10_of_the_rate_per_second_with_1_mol_per_L_of_etchant": {"ωB97M-V": 1.4, "PBE0-D3(BJ)": -1.6, "r²SCAN-D4": 0.6, "LC-ωPBE-D3(BJ)": -4.2, "ωB97M-V in C-PCM": 2.0}, "log10_of_the_dilute_rate_constant_from_the_separate_reactants_by_ωB97M-V_L_per_mol_s": 1.4}, {"celsius": 80, "barrier_by_ωB97M-V_kJ_per_mol": 76.8, "log10_of_the_rate_per_second_with_1_mol_per_L_of_etchant": {"ωB97M-V": 1.5, "PBE0-D3(BJ)": -1.0, "r²SCAN-D4": 0.8, "LC-ωPBE-D3(BJ)": -3.2, "ωB97M-V in C-PCM": 2.1}}], "net_reaction": {"about": "That bond's reaction with the neutral reagent, between separate molecules in the continuum with no explicit water, each at 1 mol/L but for water, which is pure. Against eight measured equilibria, ωB97M-V's net reactions are 28 kJ/mol (109%) too favourable for the four in which HF replaces a borate's OH, and 6 (47%) off on average for the rest. Against the NBS tables (Wagman et al., J. Phys. Chem. Ref. Data 11, Suppl. 2, 1982), ωB97M-V in SMD hydrates a lone HF 14 kJ/mol (43%) too weakly, and a water 4 kJ/mol (16%) too strongly, which by itself makes the side with HF too high.", "smiles": "F + F[Si]([GeH3])([GeH3])[GeH3] >> F[Si](F)([GeH3])[GeH3] + [GeH4]", "free_energy_at_25_C_kJ_per_mol": {"ωB97M-V": -117.3, "PBE0-D3(BJ)": -97.6, "r²SCAN-D4": -114.2, "LC-ωPBE-D3(BJ)": -105.8, "CCSD(T)": -111.4, "ωB97M-V in C-PCM": -117.3}, "energy_without_thermal_terms_by_ωB97M-V_kJ_per_mol": -107.8}, "other_saddles_or_held_points": {"about": "These are the structures' own B3LYP-D4 energies, with no thermal terms, above the reactants' complex. None is on the paths above.", "list": [{"between": ["the products' complex", "an intermediate with the bond broken and a new group on the centre"], "is_a_saddle": true, "energy_kJ_per_mol": 44.3, "changing_bonds_ang": ["Ge–H 2.15", "O–H 1.30", "O–H 1.14", "O–H 1.05"]}, {"between": ["intermediate 1", "an adduct"], "is_a_saddle": true, "energy_kJ_per_mol": 50.3, "changing_bonds_ang": ["Si–F 2.27", "F–H 1.18", "O–H 1.17"]}, {"between": ["intermediate 1", "an intermediate with the bond broken and a new group on the centre"], "is_a_saddle": true, "energy_kJ_per_mol": 56.5, "changing_bonds_ang": ["Si–F 2.30", "F–H 1.36", "O–H 1.06"]}, {"between": ["an intermediate with the bond broken and a new group on the centre", "an adduct"], "is_a_saddle": true, "energy_kJ_per_mol": 71.4, "changing_bonds_ang": ["Si–Ge 3.22"]}]}, "starts_in_the_search": 8648, "doubts": ["Some of these results are doubtful; see the notes after them."], "series": ["Si–GeH₃, with F or GeH₃ on the centre, in which what changes is the number of GeH₃ groups on the centre", "MF with three M′H₃ groups, one of which leaves, in which what changes is the elements M and M′", "Si(GeH₃)₂F–GeH₃ with each etchant"], "structures_ang": {"the separate cluster": ["F 1.258 -1.855 0.290", "Si 0.337 -0.497 0.077", "Ge -1.659 -1.155 -1.074", "Ge 1.637 1.043 -1.218", "Ge -0.161 0.382 2.250", "H -2.475 -2.159 -0.235", "H -1.324 -1.802 -2.434", "H -2.522 0.098 -1.321", "H 2.942 1.413 -0.484", "H 1.994 0.439 -2.591", "H 0.812 2.326 -1.440", "H 1.132 0.722 3.018", "H -0.990 1.671 2.082", "H -0.981 -0.627 3.080"], "the reactants' complex": ["F -1.980 2.837 -1.442", "Si -1.450 1.381 -0.798", "Ge -3.099 0.893 0.865", "Ge 0.730 1.918 0.030", "Ge -1.478 -0.084 -2.690", "F -0.618 -0.855 0.176", "F -0.337 -1.307 2.429", "O 1.447 -2.026 -0.980", "O 2.378 -1.132 3.008", "O 3.511 -0.935 0.449", "H -4.251 1.923 0.795", "H -2.503 0.955 2.287", "H -3.706 -0.510 0.661", "H 0.919 1.486 1.497", "H 0.969 3.446 -0.047", "H 1.825 1.238 -0.818", "H -0.049 -0.480 -3.121", "H -2.264 -1.378 -2.399", "H -2.148 0.616 -3.897", "H -0.477 -1.091 1.415", "H 1.438 -1.747 -1.908", "H 0.651 -1.589 -0.583", "H 1.419 -1.191 2.826", "H 2.791 -1.057 2.118", "H 3.492 0.011 0.239", "H 2.791 -1.321 -0.113"], "held point 1": ["F -0.534 -1.283 3.443", "Si -0.331 -0.778 1.876", "Ge -0.384 -2.775 0.548", "Ge -2.155 0.729 1.459", "Ge 1.815 0.296 1.810", "F -0.493 0.389 -1.607", "F 2.778 2.351 -1.697", "O 0.515 2.566 -0.906", "O 1.879 -0.293 -2.552", "O -2.478 -1.157 -2.268", "H 0.253 -3.934 1.344", "H -1.834 -3.168 0.194", "H 0.406 -2.583 -0.759", "H -1.654 2.106 0.988", "H -3.141 0.170 0.418", "H -2.918 0.927 2.789", "H 1.679 1.819 2.011", "H 2.703 -0.270 2.939", "H 2.509 0.038 0.461", "H 1.822 2.461 -1.331", "H 0.476 2.626 0.061", "H 0.054 1.689 -1.150", "H 0.970 -0.098 -2.207", "H 2.375 0.518 -2.343", "H -1.723 -0.570 -1.989", "H -2.591 -1.775 -1.532"], "intermediate 1": ["F -0.499 3.028 2.011", "Si 0.074 1.658 1.096", "Ge 1.481 0.813 2.837", "Ge 1.025 2.965 -0.671", "Ge -2.106 0.714 0.772", "F 0.732 0.100 0.083", "F 0.265 -4.641 -2.946", "O 0.235 -0.366 -2.509", "O -0.011 -2.403 0.728", "O -0.830 -2.783 -1.845", "H 2.951 0.689 2.368", "H 1.047 -0.606 3.278", "H 1.487 1.697 4.110", "H 1.067 4.480 -0.350", "H 2.472 2.529 -1.000", "H 0.217 2.813 -1.984", "H -2.344 0.297 -0.699", "H -2.308 -0.565 1.622", "H -3.248 1.687 1.159", "H -0.183 -3.856 -2.479", "H 0.430 -0.119 -1.574", "H -0.395 0.305 -2.813", "H 0.300 -1.482 0.561", "H -0.769 -2.294 1.322", "H -0.589 -2.747 -0.882", "H -0.500 -1.915 -2.196"], "held point 2": ["F -0.830 -2.799 -1.630", "Si -1.076 -1.990 -0.223", "Ge -2.764 -0.344 -0.632", "Ge 1.059 -1.730 0.826", "Ge -1.363 0.307 2.924", "F 2.729 2.251 -0.121", "F -1.835 -3.171 0.636", "O 0.330 2.150 -0.138", "O 2.923 0.178 -1.964", "O 0.194 0.038 -1.803", "H -2.340 1.082 -0.259", "H -4.038 -0.714 0.156", "H -3.111 -0.369 -2.140", "H 1.427 -0.267 1.097", "H 1.072 -2.510 2.155", "H 2.136 -2.345 -0.099", "H -0.354 0.336 4.176", "H -0.687 1.611 2.250", "H -2.484 1.184 3.674", "H 1.694 2.223 -0.086", "H -0.041 1.897 0.736", "H 0.146 1.382 -0.745", "H 3.273 0.514 -2.804", "H 2.999 0.930 -1.340", "H 1.168 0.006 -1.977", "H -0.226 0.149 -2.669"], "intermediate 2": ["F -0.992 -2.574 -1.843", "Si -1.082 -1.923 -0.340", "Ge -2.794 -0.248 -0.422", "Ge 1.160 -1.813 0.497", "Ge -0.759 0.688 2.931", "F 2.722 2.360 -0.062", "F -1.766 -3.180 0.472", "O 0.350 2.223 0.148", "O 2.758 0.506 -2.107", "O 0.050 0.295 -1.755", "H -2.363 1.095 0.178", "H -4.032 -0.764 0.340", "H -3.186 -0.035 -1.900", "H 1.604 -0.393 0.860", "H 1.271 -2.712 1.746", "H 2.102 -2.374 -0.590", "H -2.161 0.904 3.678", "H -1.185 -0.726 2.294", "H -0.039 0.030 4.204", "H 1.678 2.310 0.071", "H 0.066 1.851 1.034", "H 0.105 1.534 -0.524", "H 3.039 0.935 -2.930", "H 2.878 1.189 -1.412", "H 1.009 0.306 -2.003", "H -0.434 0.515 -2.564"], "held point 3": ["F 2.512 -2.437 -0.689", "Si 1.366 -1.647 0.173", "Ge -0.718 -2.008 -0.965", "Ge 2.419 0.385 0.906", "Ge 0.795 1.345 -2.361", "F 1.275 -2.584 1.516", "F -1.067 -0.121 1.754", "O -3.597 1.340 -0.990", "O -1.237 1.752 0.299", "O 0.408 -0.291 4.059", "H -1.636 -2.831 -0.039", "H -1.431 -0.714 -1.370", "H -0.426 -2.841 -2.230", "H 1.434 1.473 1.344", "H 3.283 -0.014 2.127", "H 3.348 0.925 -0.194", "H 1.424 -0.132 -2.300", "H 2.095 2.003 -3.027", "H 0.040 1.091 -3.752", "H -1.119 0.717 1.099", "H -3.448 0.485 -1.426", "H -4.330 1.175 -0.376", "H -0.563 1.701 -0.443", "H -2.115 1.654 -0.155", "H -0.057 -0.194 3.202", "H 1.348 -0.228 3.837"], "the products' complex": ["F 1.211 -1.009 -1.220", "Si -0.373 -0.946 -1.741", "Ge -0.725 -0.320 -4.030", "Ge -2.112 -1.403 -0.150", "Ge 0.445 -0.827 3.048", "F -0.293 -2.638 -2.118", "F -0.371 0.784 -1.329", "O 3.060 0.939 -0.267", "O 1.920 2.424 1.812", "O -0.681 2.148 0.991", "H -2.112 0.346 -4.208", "H 0.312 0.730 -4.500", "H -0.667 -1.496 -5.036", "H -2.593 -0.187 0.674", "H -3.359 -1.962 -0.882", "H -1.689 -2.497 0.860", "H -0.926 -0.139 3.167", "H 0.353 -2.252 3.622", "H 1.488 -0.023 3.847", "H -0.596 1.633 0.158", "H 2.023 1.927 2.638", "H 2.363 0.325 -0.556", "H 0.864 -0.888 1.573", "H 2.660 1.445 0.477", "H 0.962 2.330 1.579", "H -1.163 1.556 1.590"]}, "notes_on_the_results": {"doubts": ["The highest point of the climb is held point 2, and no saddle, so the barrier is only a rough one."]}, "run_times": ["search by a learned potential (OrbMol-v2) plus a model of solvation (26 atoms): 827 s on 32 vCPUs (Intel Xeon).", "convergence of saddles, with the descents to their ends, by B3LYP-D4 in C-PCM water, in PySCF, 7 runs (26 atoms): 351 to 967 s each on 16 vCPUs (AMD EPYC, Intel Xeon).", "relaxation of the lowest candidates by B3LYP-D4 in C-PCM water, in PySCF, 4 runs (26 atoms): 403 to 834 s each on 16 vCPUs (AMD EPYC, Intel Xeon).", "vibrations by B3LYP-D4 in C-PCM water, in PySCF, 7 runs (26 atoms): 630 to 908 s each on 32 vCPUs (AMD EPYC, Intel Xeon).", "def2-TZVPD single points in PySCF, in four functionals in SMD water, and in ωB97M-V also in C-PCM and a vacuum, 10 runs (26 atoms): 473 to 1,027 s each on 8 vCPUs (AMD EPYC, Intel Xeon).", "search by a learned potential (OrbMol-v2) plus a model of solvation, 3 runs (11 to 14 atoms): 29 to 333 s each on 16 vCPUs (AMD EPYC).", "relaxation of the lowest candidates by B3LYP-D4 in C-PCM water, in PySCF (14 atoms): 53 s on 8 vCPUs (AMD EPYC).", "vibrations by B3LYP-D4 in C-PCM water, in PySCF (14 atoms): 183 s on 16 vCPUs (AMD EPYC).", "relaxation of the lowest candidates by B3LYP-D4 in C-PCM water, in PySCF, 4 runs (2 to 12 atoms): 12 to 105 s each on 4 vCPUs (AMD EPYC).", "vibrations by B3LYP-D4 in C-PCM water, in PySCF, 4 runs (2 to 12 atoms): 7 to 388 s each on 4 vCPUs (AMD EPYC).", "search by a learned potential (OrbMol-v2) plus a model of solvation, 2 runs (2 to 5 atoms): 11 to 15 s each on 4 vCPUs (AMD EPYC).", "def2-TZVPD single points in PySCF, in four functionals in SMD water, and in ωB97M-V also in C-PCM and a vacuum, 5 runs (2 to 14 atoms): 11 to 152 s each on 4 vCPUs (AMD EPYC, Intel Xeon)."]}